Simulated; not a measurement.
{"formula": "TaVPd4", "space_group": "C2/m", "property": "plasma frequency and Fermi velocity", "method": {"name": "r²SCAN", "program": "The DFT code and BoltzTraP2 26.3.1", "known_error": "In our tests on 28 metals, its plasma frequencies missed the measured ones by 13% in the median and were mostly too high, most of all in the magnets Fe and FeSn, at 1.7 and 2.6 times the measured."}, "notes": ["BoltzTraP2 interpolated the bands from 904 irreducible k-points. The sums over the Fermi surface are at 300 K, without spin–orbit coupling. The plasma frequency is Drude's, unscreened. All electrons are taken to have one mean free path λ, which isn't calculated. Correlations that make electrons heavier are left out.", "These are the figures of the magnetic order that is given, and can change much with that order.", "The remaining notes are on the crystal's structure and ground state.", "A non-collinear magnetic order, of which none was calculated, may be lower.", "r²SCAN can give a metal moments that are too large, or that the real one lacks, and can choose the wrong order."], "values": {"plasma_frequency_eV": 3.02, "rms_fermi_velocity_1e5_m_per_s": 3.55, "resistivity_times_mean_free_path_1e-16_ohm_m2": 21.3, "lowest_plasma_frequency_eV": 2.65, "highest_plasma_frequency_eV": 3.36, "resistivity_times_mean_free_path_along_best_axis_1e-16_ohm_m2": 17.0, "resistivity_times_mean_free_path_along_worst_axis_1e-16_ohm_m2": 27.8}, "structure": {"cell": {"a": 4.706, "b": 8.424, "c": 4.699, "beta": 104.02}, "sites": [["Ta", "2a", 0, 0, 0], ["V", "2d", 0, 0.5, 0.5], ["Pd", "4g", 0, 0.3379, 0], ["Pd", "4h", 0, 0.1628, 0.5]], "relaxed_in": "r²SCAN", "starting_structure": "a calculated one from the Alexandria database"}, "ground_state": {"method": "r²SCAN", "program": "dft", "energy_above_hull_meV_per_atom": 15, "magnetic_order": "antiferromagnetic"}, "notes_on_the_results": {"notes": ["The plasma frequency is 3.36 eV at 14° from a, 3.01 at 14° from the normal to the ab plane and 2.65 along b, with a root mean square of 3.02. On their own k-mesh, these sums have 0.42 states per eV and atom at the Fermi level.", "The resistivity times λ is 17.0 × 10⁻¹⁶ Ω m² at 17° from [10−1], 22.0 at 17° from [101] and 27.8 along b, with a harmonic mean of 21.3."]}, "run_times": {"this_property": ["r²SCAN single point with band energies, 7 runs (12 atoms, 486 k-points, spin-polarised): from 28 s (bands at 132 k-points) to 59 s (bands at 320 k-points) on 16 vCPUs (AMD EPYC), summing to 5.1 min.", "BoltzTraP2, band interpolation and Boltzmann transport, 3 runs (12 atoms, 16 bands): from 4 s (132 irreducible k-points) to 9 s (904 irreducible k-points) on 4 vCPUs (AMD EPYC), summing to 19 s.", "Together these used 83 vCPU-minutes."]}}